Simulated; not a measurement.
{"formula": "Ca2ZrF8", "space_group": "I-42m", "property": "phonon spectrum", "method": {"name": "harmonic phonons by finite displacements in r²SCAN", "program": "Our DFT code for the forces and phonopy 4.13 for the interpolation, with our own scripts for the force constants and sums", "known_error": "In our tests of r²SCAN, 11 of 136 crystals with a measured structure had an imaginary mode, and in 7 crystals whose lowest mode was at 20i to 73i cm⁻¹, VASP's lay within 9 cm⁻¹ of it."}, "notes": ["The force constants are from frozen waves at 4 distinct wavevectors, on a superlattice that is at least 10 Å across.", "The LO–TO splitting is from Born charges and ε∞ found by perturbation theory in our DFT code with r²SCAN.", "The optical frequencies at Γ are without the shift of the longitudinal modes.", "The zone's boundary is listed only where a wave doubles the cell.", "The dispersion's lines are in the reciprocal axes of the conventional cell, and run from Γ up to the wave that doubles the primitive cell. A point with * is interpolated, which is least sure for the lowest branches, and can make a real mode imaginary. At ζ = 0 the longitudinal modes have their shift for that direction.", "A negative frequency is an imaginary one.", "Wavevectors q are in the reciprocal axes of the conventional cell.", "The remaining notes are on the crystal's structure and ground state.", "The gap of a halide in r²SCAN is typically 25 to 35% too narrow, by our tests."], "caution": "Some of these results are doubtful; see the notes after them.", "values": {"has_imaginary_modes": true, "most_imaginary_frequency_cm-1": -38, "most_imaginary_at": "q = (0, 0, 1)", "highest_frequency_cm-1": 627, "optical_frequencies_at_gamma_cm-1": [-19, 83, 83, 107, 141, 141, 166, 179, 199, 199, 240, 255, 255, 271, 271, 273, 276, 306, 306, 311, 312, 336, 347, 347, 383, 388, 510, 510, 520, 595], "highest_longitudinal_frequency_at_gamma_cm-1": 627, "frequencies_at_zone_boundary_cm-1": {"q = (0, 0, 1)": [-38, 40, 40, 126, 126, 127, 135, 135, 149, 155, 155, 208, 211, 218, 245, 249, 249, 255, 255, 285, 285, 305, 305, 340, 353, 377, 377, 381, 467, 510, 510, 568, 607], "q = (1/2, 0, 1/2)": [-19, 76, 85, 95, 108, 109, 129, 138, 164, 172, 180, 201, 216, 227, 234, 243, 248, 262, 269, 274, 295, 311, 327, 333, 343, 364, 368, 394, 397, 510, 520, 590, 606], "q = (1/2, 1/2, 0)": [22, 76, 82, 87, 99, 126, 134, 143, 150, 165, 171, 212, 217, 221, 235, 237, 249, 251, 256, 265, 281, 330, 336, 336, 348, 357, 398, 399, 406, 514, 515, 544, 600]}, "dispersion_cm-1": {"(ζ, 0, 0)": {"ζ = 0": [-19, 0, 0, 0, 83, 107, 114, 141, 166, 167, 179, 199, 200, 240, 255, 266, 271, 273, 276, 289, 306, 311, 312, 326, 336, 347, 361, 383, 388, 510, 520, 595, 627], "ζ = 1/2*": [-28, 74, 90, 94, 109, 111, 125, 140, 163, 167, 191, 204, 214, 226, 230, 243, 255, 255, 269, 279, 279, 321, 326, 333, 338, 363, 375, 390, 401, 509, 522, 585, 610], "ζ = 1": [-38, 40, 40, 126, 126, 127, 135, 135, 149, 155, 155, 208, 211, 218, 245, 249, 249, 255, 255, 285, 285, 305, 305, 340, 353, 377, 377, 381, 467, 510, 510, 568, 607]}, "(ζ, ζ, 0)": {"ζ = 0": [-19, 0, 0, 0, 83, 107, 114, 141, 166, 167, 179, 199, 200, 240, 255, 266, 271, 273, 276, 289, 306, 311, 312, 326, 336, 347, 361, 383, 388, 510, 520, 595, 627], "ζ = 1/4*": [46, 51, 64, 71, 76, 119, 124, 141, 153, 175, 192, 206, 207, 230, 240, 250, 257, 258, 278, 279, 284, 320, 321, 330, 348, 352, 372, 391, 397, 512, 515, 585, 611], "ζ = 1/2": [22, 76, 82, 87, 99, 126, 134, 143, 150, 165, 171, 212, 217, 221, 235, 237, 249, 251, 256, 265, 281, 330, 336, 336, 348, 357, 398, 399, 406, 514, 515, 544, 600]}, "(0, 0, ζ)": {"ζ = 0": [-19, 0, 0, 0, 83, 83, 107, 141, 141, 166, 199, 199, 240, 247, 255, 255, 271, 271, 273, 291, 306, 306, 311, 312, 347, 347, 351, 383, 461, 510, 510, 580, 595], "ζ = 1/2*": [-31, 37, 37, 96, 96, 96, 117, 141, 141, 178, 178, 181, 228, 236, 254, 254, 264, 264, 265, 280, 301, 301, 301, 331, 349, 365, 365, 383, 464, 510, 510, 573, 602], "ζ = 1": [-38, 40, 40, 126, 126, 127, 135, 135, 149, 155, 155, 208, 211, 218, 245, 249, 249, 255, 255, 285, 285, 305, 305, 340, 353, 377, 377, 381, 467, 510, 510, 568, 607]}}, "density_of_states": {"bin_width_cm-1": 40, "percent_of_modes": [2, 6, 9, 10, 8, 10, 16, 6, 10, 9, 2, 0, 5, 2, 3, 3], "percent_imaginary": 0.5}, "mean_frequency_cm-1": null, "zero_point_energy_meV_per_atom": null, "vibrational_entropy_J_per_K_mol_atoms": null, "isochoric_heat_capacity_J_per_K_mol_atoms": null}, "structure": {"cell": {"a": 5.2, "c": 11.217}, "sites": [["Ca", "4e", 0, 0, 0.3274], ["Zr", "2a", 0, 0, 0], ["F", "8i", 0.1792, 0.1792, 0.1633], ["F", "8i", 0.2393, 0.2393, 0.4442]], "relaxed_in": "r²SCAN", "starting_structure": "a calculated one, made by putting other elements into a structure from the Materials Project or the Crystallography Open Database and relaxing it with the learned potential PET-OMat"}, "ground_state": {"method": "r²SCAN", "program": "our DFT code", "energy_above_hull_meV_per_atom": 35, "magnetic_order": "none"}, "notes_on_the_results": {"notes": ["There are imaginary modes at 3 of the 4 wavevectors that were calculated. The lowest calculated mode is 38i cm⁻¹ at the zone-boundary point q = (0, 0, 1). It has 100% of its kinetic energy on F, and moves the atoms mostly perpendicular to c. F moves furthest. So the crystal would distort at 0 K, unless zero-point motion prevents it. Heat can make such a structure stable, which harmonic phonons can't show.", "The sums over the modes don't count as values, since they need every mode to be real. With every imaginary mode, which is 0.5% of all, taken as a real one of the same size, the sums over the zone give a mean frequency of 266 cm⁻¹, a zero-point energy of 49.5 meV per atom, and at 298 K an entropy of 25.5 and a heat capacity of 21.3 J/(K·mol of atoms). The lowest gap in the spectrum runs from 467 to 509 cm⁻¹."]}, "run_times": {"this_property": ["Our DFT code, r²SCAN single point, 47 runs: from 6 s (11 atoms, 72 k-points) to 20 s (22 atoms, 36 k-points) on 4 vCPUs (AMD EPYC), summing to 13 min.", "Our DFT code, r²SCAN DFPT permittivity and Born charges with their ground state (11 atoms, 75 k-points, further k-points of its own for the field's response): 11 s on 4 vCPUs (Intel Xeon 6975P-C).", "phonopy, phonon spectrum and thermal properties from given force constants (11 atoms): 4 s on 4 vCPUs (AMD EPYC).", "phonopy, phonon density of states from given force constants (11 atoms): 3 s on 4 vCPUs (AMD EPYC).", "phonopy, phonon dispersion from given force constants (11 atoms): 2 s on 4 vCPUs (AMD EPYC).", "Together these used 52 vCPU-minutes."]}}